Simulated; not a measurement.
{"formula": "BiMg2IrO8", "space_group": "Cmmm", "property": "orbital make-up of the electronic states", "method": {"name": "r²SCAN, with Löwdin's projections of the states", "program": "our DFT code", "known_error": "In our tests on 61 crystals, our DFT code and VASP agreed within 0.05 eV on a centre and 1 point on a share nine times in ten, but another choice of orbitals often changes a share by 10 to 60% of itself, and typically moves a centre by 0.1 eV, or by 0.3 for an early metal's d and 0.7 for a metal's p."}, "notes": ["Our DFT code projects the states on free atoms' orbitals, made orthogonal by Löwdin's method, and our own script averages over energy, so counts and shares are approximate.", "A shell's centre is the mean energy of the middle 80% of its filled states, over all its element's atoms, and its marks are the means around their 10% and 90% points. Its count includes its share of the bonds, so a formally empty shell has one too.", "What a shell has below the lowest energy that is counted, as in the 2s bands of N, O and F, is left out, so its count can be short.", "Energies are from the Fermi level, and states are counted down to −12 eV, or −17 for Bi 6s. A shell may have gaps between its marks, so its centre is a mean and needn't be a level. Weight in a distant band can pull a mark far out, and the centre too.", "Densities of states are of both spins, and are converged to about 5%, except beside narrow peaks and in dips. Those at the Fermi level are averaged over about 0.1 eV, so beside a steep edge they take in its tail.", "The rest of the states lies in shells that aren't named, such as most elements' outer s, or in no orbital, as between the atoms. Most metals' empty p shells aren't projected on, so their neighbours' counts and shares take in part of that weight.", "These states are calculated without spin–orbit coupling, which would split Bi 6p and Ir 5d."], "caution": "The crystal's structure or ground state is in some doubt; see the notes after the results.", "values": {"filled_shells": {"Bi 6s": {"electrons_per_atom": 1.1, "centre_eV": -9.02, "lower_mark_eV": -10.2, "upper_mark_eV": -5.0}, "Bi 6p": {"electrons_per_atom": 1.1, "centre_eV": -4.21, "lower_mark_eV": -6.6, "upper_mark_eV": -1.9}, "Ir 5d": {"electrons_per_atom": 5.9, "centre_eV": -5.69, "lower_mark_eV": -7.1, "upper_mark_eV": -1.2}, "O 2p": {"electrons_per_atom": 5.0, "centre_eV": -2.87, "lower_mark_eV": -6.4, "upper_mark_eV": -1.0}}, "states_at_the_fermi_level_per_eV_per_atom": 0.15, "mean_states_per_eV_per_atom_in_ranges_from_the_fermi_level": {"−1.5 to 0 eV": 0.61, "−0.3 to 0 eV": 0.15, "0 to 0.3 eV": 0.17, "0 to 1.5 eV": 0.22}, "shares_at_the_fermi_level_percent": {"O 2p": 65, "Ir 5d": 32, "the rest": 3}, "states_at_the_fermi_level_per_eV_per_atom_of_its_element": {"Bi 6s": 0.003, "Bi 6p": 0.008, "Ir 5d": 0.56, "O 2p": 0.14}}, "structure": {"cell": {"a": 6.496, "b": 6.665, "c": 6.417}, "sites": [["Bi", "2a", 0, 0, 0], ["Mg", "4l", 0, 0.5, 0.2494], ["Ir", "2d", 0, 0, 0.5], ["O", "4g", 0.3101, 0, 0], ["O", "4h", 0.2791, 0, 0.5], ["O", "8n", 0, 0.1932, 0.2766]], "relaxed_in": "r²SCAN", "starting_structure": "a calculated one from the Alexandria database"}, "ground_state": {"method": "r²SCAN", "program": "our DFT code", "energy_above_hull_meV_per_atom": 62, "magnetic_order": "none"}, "notes_on_the_results": {"notes": ["Within 1.5 eV of the Fermi level the density of states, per eV and atom and averaged over about 0.1 eV, is highest (1.29) at −1.40 eV. It stays above half of that from −2.03 to −0.98 eV, which reaches beyond those 1.5 eV. Within 1.5 eV of the Fermi level it is lowest (0.000) at the upper end of that range.", "The remaining notes are on the crystal's structure and ground state.", "The ground state's bands, in r²SCAN, touch or overlap only slightly, and that functional can close a real gap."]}, "run_times": {"this_property": ["Our DFT code, r²SCAN single point with density of states (12 atoms, 384 k-points, 1,960-point k-mesh for the density of states): 28 s on 16 vCPUs (AMD EPYC)."]}}